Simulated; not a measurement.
{"formula": "Li2CaCdSb2", "space_group": "Pmc2_1", "property": "band gap", "method": {"name": "HSE06, without phonons or spin–orbit coupling, but for the values that name the coupling", "program": "dft", "known_error": "In our tests on 27 semiconductors to which it gave under 1 eV, HSE06 missed the measured gap by 0.2 eV on average."}, "notes": ["HSE06's band edges were sought on its k-mesh, at points where the ground state's bands lie at or near their edges, and where its own levels pointed to a narrower gap. So a place that symmetry doesn't fix is usually taken from those bands, and is only rough.", "The change that spin–orbit coupling makes to the gap is from HSE06 made self-consistent with it.", "In our tests on 16 gaps under 4 eV, HSE06 with the coupling was 0.2 eV narrower than measured on average, and it can be 1 eV narrower in an ionic crystal.", "Coordinates of k are in the reciprocal axes of the conventional cell."], "values": {"band_gap_eV": 0.94, "gap_type": "indirect", "valence_top_at": "near k = (0, 0.2, 0)", "conduction_bottom_at": "near k = (0.5, 0.42, 0)", "least_direct_gap_eV": 1.17, "least_direct_gap_at": "Γ", "band_gap_with_spin_orbit_eV": 0.72, "least_direct_gap_with_spin_orbit_eV": 0.96}, "structure": {"cell": {"a": 4.541, "b": 8.485, "c": 7.688}, "sites": [["Li", "2a", 0, 0.1781, 0], ["Li", "2b", 0.5, 0.0757, 0.3239], ["Ca", "2a", 0, 0.4308, 0.3947], ["Cd", "2b", 0.5, 0.3026, 0.7316], ["Sb", "2a", 0, 0.1276, 0.626], ["Sb", "2b", 0.5, 0.3648, 0.1099]], "relaxed_in": "r²SCAN", "starting_structure": "a calculated one, made by putting other elements into a structure from the Materials Project or the Crystallography Open Database and relaxing it with the learned potential PET-OMat"}, "ground_state": {"method": "r²SCAN", "program": "dft", "energy_above_hull_meV_per_atom": 23, "band_gap_eV": 0.78, "band_gap_with_spin_orbit_eV": 0.57, "magnetic_order": "none"}, "run_times": {"this_property": ["HSE06 single point with band energies, 2 runs (12 atoms): 12 s (18 k-points, bands at 3 k-points) and 79 s (54 k-points, bands at 6 k-points) on 16 vCPUs.", "HSE06+SOC single point with band energies (12 atoms, 18 k-points, bands at 3 k-points): 74 s on 16 vCPUs (AMD EPYC).", "Together these used 44 vCPU-minutes."]}}